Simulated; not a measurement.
{"formula": "Gd3Pd7P4", "space_group": "C2/m", "property": "Mössbauer parameters", "of": {"nucleus": "155Gd"}, "method": {"name": "r²SCAN", "program": "dft", "known_error": "In our tests its isomer shifts missed 17 measured ones by 0.02 mm/s on average, of a range of 0.7."}, "notes": ["The parameters are for atoms at rest. Velocities are for the γ ray of 86.5 keV. The coupling is eQVzz, for the ground level's tabulated quadrupole moment Q of +1270 mb (Stone, IAEA, INDC(NDS)-0833, 2021). A site's number counts its element's sites in the structure's order.", "The isomer shift is against a source in SmPd₃, from the density at the nucleus by a straight line that is fitted to the measured shifts of 17 sites. Thirteen of those sites are in closely related silicides, and none is in an oxide. In our tests on three metals, Vzz was 0.4 to 1.6 times the measured one.", "Spin–orbit coupling is left out, which can move the gradients at and beside Gd. In our tests it moved some heavy elements' by next to nothing, and Bi's in Bi₂Se₃ by over half.", "The gradients are those of the magnetic state, whose order, uneven filling of the orbitals or slight distortion can give a site a gradient or an asymmetry that the structure's symmetry forbids.", "The remaining notes are on the crystal's structure and ground state.", "r²SCAN can choose the wrong magnetic order in a metal."], "caution": "The crystal's structure or ground state is in some doubt; see the notes after the results.", "structure": {"cell": {"a": 15.413, "b": 4.008, "c": 9.419, "beta": 125.78}, "sites": [["Gd", "2a", 0, 0, 0], ["Gd", "4i", 0.3194, 0, 0.3231], ["Pd", "2c", 0, 0, 0.5], ["Pd", "4i", 0.1669, 0, 0.4191], ["Pd", "4i", 0.3046, 0, 0.9704], ["Pd", "4i", 0.4906, 0, 0.7166], ["P", "4i", 0.1055, 0, 0.8191], ["P", "4i", 0.341, 0, 0.7459]], "relaxed_in": "r²SCAN", "starting_structure": "a calculated one from the Materials Project"}, "values": {"sites": {"Gd1": {"isomer_shift_mm_per_s": 0.64, "quadrupole_coupling_mm_per_s": -3.14, "Vzz_1e21_V_per_m2": -7.13, "asymmetry": 0.45, "Vzz_axis": "at 49° to its shortest bond (to P)"}, "Gd2": {"isomer_shift_mm_per_s": 0.44, "quadrupole_coupling_mm_per_s": 2.36, "Vzz_1e21_V_per_m2": 5.35, "asymmetry": 0.37, "Vzz_axis": "towards a neighbouring Pd"}}, "mean_isomer_shift_mm_per_s": 0.5}, "ground_state": {"method": "r²SCAN", "program": "dft", "energy_above_hull_meV_per_atom": 10, "magnetic_order": "antiferromagnetic", "kind_of_order_is_decided_in_this_method": false}, "notes_on_the_results": {"notes": ["No hyperfine field is given, since in our tests at Eu and Gd its contact part was 3 to 8 times the whole measured field.", "The remaining notes are on the crystal's structure and ground state.", "The magnetic order is undecided, since the lowest states are too close to rank with confidence."]}, "run_times": {"this_property": ["r²SCAN single point with electric field gradients, 2 runs (28 atoms, spin-polarised): 2.1 min (120 k-points) and 4.8 min (245 k-points) on 16 vCPUs (AMD EPYC)."]}}